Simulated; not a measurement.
{"formula": "Na5AgGe2S7", "space_group": "C2/c", "property": "band gap", "method": {"name": "HSE06, without phonons or spin–orbit coupling, but for the values that name the coupling", "program": "dft", "known_error": "In our tests on 80 compounds of Cu or Ag, HSE06 missed the measured gap by 0.35 eV on average, and was usually too narrow."}, "notes": ["Coordinates of k are in the reciprocal axes of the conventional cell."], "structure": {"cell": {"a": 9.154, "b": 10.255, "c": 14.779, "beta": 103.89}, "sites": [["Na", "4a", 0, 0, 0], ["Na", "8f", 0.119, 0.3549, 0.0816], ["Na", "8f", 0.2435, 0.2236, 0.3599], ["Ag", "4e", 0, 0.9166, 0.25], ["Ge", "8f", 0.1592, 0.4223, 0.8603], ["S", "4e", 0, 0.4576, 0.25], ["S", "8f", 0.0625, 0.2368, 0.8928], ["S", "8f", 0.1307, 0.1128, 0.1837], ["S", "8f", 0.1953, 0.4338, 0.4746]], "relaxed_in": "r²SCAN", "starting_structure": "a measured one from the Crystallography Open Database"}, "values": {"band_gap_eV": 2.94, "gap_type": "direct", "valence_top_at": "Γ", "conduction_bottom_at": "Γ", "least_direct_gap_eV": 2.94, "band_gap_with_spin_orbit_eV": 2.93}, "ground_state": {"method": "r²SCAN", "program": "dft", "energy_above_hull_meV_per_atom": 0, "band_gap_eV": 2.28, "magnetic_order": "none"}, "notes_on_the_results": {"notes": ["The valence bands are as high at the zone-boundary point k = (0, 1, 0), to within 0.01 eV.", "The gap with spin–orbit coupling is HSE06's, less the 0.01 eV that the coupling takes from the gap in r²SCAN on this structure."]}, "run_times": {"this_property": ["HSE06 single point with band energies (30 atoms, 18 k-points, bands at 4 k-points): 37 s on 32 vCPUs (AMD EPYC).", "r²SCAN+SOC single point with band energies (30 atoms, 18 k-points, with a search for the band edges over many further k-points): 29 s on 16 vCPUs (AMD EPYC).", "Together these used 27 vCPU-minutes.", "Of these, the runs added for a study of the band edges with spin–orbit coupling (methods run: r²SCAN+SOC) used 7.7 vCPU-minutes.", "A calculation may also rest on runs that weren't added for it."]}}